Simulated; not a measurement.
{"formula": "Rb2HgAuCl6", "space_group": "C2/m", "property": "magnetic ground state among collinear orders", "method": {"name": "r²SCAN+rVV10", "program": "dft", "known_error": "On insulators without a U in our tests, it told rightly whether a magnet has a net moment or is an antiferromagnet in 124 of 135, missed measured ordered moments by 0.4 μB on average, and gave an order to 9 of 22 that really have none. Its competing phases and elements may have used any of our builds. Put on one zero, their energies agreed within 0.13 meV per atom in nine of ten, but about one magnetic run in fifty ended in another state."}, "notes": ["The moments are spins alone, and a site's is that within a sphere whose radius is about 0.4 of its atom's shortest bond.", "A label such as Cl2 counts that element's sites, in the structure's order.", "The values with spin–orbit coupling rest on a further run, with no atom moved and the spins started along c. All the others leave it out.", "Without a U, the gap in r²SCAN+rVV10 of a compound with moments on an open d shell can be several times too narrow."], "caution": "Some of these results are doubtful; see the notes after them.", "structure": {"cell": {"a": 11.975, "b": 7.101, "c": 7.842, "beta": 119.61}, "sites": [["Rb", "4i", 0.2251, 0, 0.7155], ["Hg", "2a", 0, 0, 0], ["Au", "2d", 0, 0.5, 0.5], ["Cl", "4i", 0.2249, 0, 0.1359], ["Cl", "8j", 0.0425, 0.2593, 0.3185]], "relaxed_in": "r²SCAN+rVV10", "starting_structure": "a calculated one from the Alexandria database"}, "values": {"magnetic_order": "antiferromagnetic", "kind_of_order_is_decided_in_this_method": true, "net_moment_μB_per_formula_unit": 0.0, "site_moments_μB": {"Au": [0.41, -0.41], "Cl2": [0.1, -0.1]}, "with_spin_orbit": {"sizes_of_spin_moments_μB": {"Au": 0.4}}, "without_it_on_the_same_k_points": {"sizes_of_spin_moments_μB": {"Au": 0.41}}, "list_of_orders_from_another_structure_or_filling": [{"order": "the ground state's order (spins opposed in half of the Au–Au pairs at 7.38 Å and half at 7.45 Å)", "energy_meV_per_magnetic_atom": -18.0}, {"order": "spins opposed in all of the Au–Au pairs at 7.38 Å and half at 7.45 Å", "energy_meV_per_magnetic_atom": -7.8}, {"order": "parallel spins", "energy_meV_per_magnetic_atom": 0}, {"order": "spins opposed in none of the Au–Au pairs at 7.38 Å and all at 7.45 Å", "energy_meV_per_magnetic_atom": 4.1}]}, "ground_state": {"method": "r²SCAN+rVV10", "program": "dft", "energy_above_hull_meV_per_atom": 38}, "notes_on_the_results": {"notes": ["By their coarse meshes of k-points, the list's energies can be several meV off.", "The runs in the list of orders had another structure, spin state or filling of the orbitals than the ground state, so their energies don't measure the coupling of its spins.", "The crystal's relaxation began in space group I4/mmm with 10 atoms in the primitive cell, and didn't keep that symmetry.", "Spins are opposed in all of the Au–Au pairs at 6.96 Å and in none at 7.10 Å. With its spins parallel, the net moment is 1.00 μB per formula unit, which counts the spin outside the spheres too.", "This is the lowest state found from five collinear starts. The list's distances and energies, per Au, are from rougher runs with fewer k-points, on the structure to which parallel spins first relaxed. With the two compared states relaxed and with the full k-points, this state lies 6.2 meV per Au below parallel spins. The list leaves out the state without moments, which lies at +30. In the list, the states at −7.8, 0 and +4.1 are metals.", "Parallel spins gain 133 meV per Au by a distortion that changes the crystal's symmetry, to which an opposed order led, and the comparison allows for that."]}}